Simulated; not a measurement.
{"subject": "Diffusion of one Bi adatom on bare CoSi₂(111), ending in a Si–Co–Si trilayer", "series": ["Adatoms on bare CoSi₂(111), ending in a Si–Co–Si trilayer, in which the adatom changes", "Bi adatoms on bare faces of compounds and semiconductors, in which the substrate changes"], "substrate": "The cell has Co₂₇Si₅₄ and one adatom, in 11.26 × 11.26 Å at 120°, and is 23.1 Å high. The slab was cut from the bulk crystal, with 3 Si–Co–Si trilayers. The lowest is held at the bulk's places. Its lattice constants are r²SCAN+rVV10's. The clean slab was relaxed in each semilocal method, also from one random shake, which found nothing lower by over 0.02 eV.", "method": {"r²SCAN+rVV10": "Plane-wave PAW in the DFT code, with a cutoff of 510 eV (the middle of a smooth one), 3 × 3 k-points centred on Γ, Gaussian smearing of 0.15 eV extrapolated to zero, and a dipole correction. Sites and saddles were run without spin, unless a test of each found a lower magnetic state. Each site and saddle is converged to 0.03 eV/Å on DFT's own forces, and each saddle's DFT curvature along its path is negative or nearly zero, unless a doubt says otherwise. Forces had an SCF tolerance of 1e-6 eV an atom, which is looser than the default. Each energy had the default, and the program's search for lower electronic states.", "rev-vdW-DF2": "Converged in the same way in the same cell, with a cutoff of 420 eV. Its points began at r²SCAN+rVV10's, and it had no search of its own for other sites or paths.", "RPBE": "Converged in the same way in the same cell, with a cutoff of 420 eV. Its points began at r²SCAN+rVV10's, and it had no search of its own for other sites or paths.", "search": "The learned potential PET-OMat-S v1.0.0, corrected to this case's 29 r²SCAN+rVV10 points, proposed the structures. From 7 unlike places it found 2 sites and traced 2 paths between sites. Exchange with the surface's atoms isn't covered. Every energy here is DFT's, but which sites a saddle joins, and the stability of each point in other directions, rest on that corrected potential.", "left_out": "The energies have no zero-point or thermal part, and no spin–orbit coupling. The cell is neutral, and the surface has no defects but those named."}, "known_errors": ["Against 87 measured barriers on flat faces, mostly of metals, r²SCAN+rVV10's median error is 26% (0.08 eV), more often too high than too low, which misses our mark of 20%. Between cases that share an adatom or a substrate and differ by over 0.1 eV, it has the right order in 169 of 186 pairs, with a mean error of 47% of the mean difference. The measurements have errors too, and those of different laboratories sometimes differ severalfold. Only 9 of them aren't on metals (Ge(001), Si(001), TiO2(110), graphene), and there the median error is 31% (0.09 eV), or 26% in PBEsol.", "Against 26 measured adsorption energies of metal atoms, nearly all on metals, r²SCAN+rVV10's median error is 26% (0.53 eV; always guessing the measured median gives 15%), and it binds too strongly in 21. That misses our mark of 10%.", "A harder search from other starts, begun on another potential, was made for 19 random cases of this sort (4 slower ones, on the less symmetric faces above all, had not ended, and may do worse). It changed 1 of 18 barriers by over 0.03 eV (+0.12 eV), and 3 more had a value in only one of the searches. Rearranged structures are only met by chance, and it met one over 0.1 eV below the usual search's lowest in 4 of those cases. In one its lowest site was 0.1 eV (3%) lower.", "Thicker or wider slabs of this sort weren't tried with an adatom."], "meanings": "An adsorption energy is from the clean slab and the free atom, and is negative where the atom binds. A barrier for hopping is the highest saddle on the lowest route that was found from the adatom's lowest site to a copy of it, less that site's energy. A structure counts as rearranged, and not as a site, if an atom of the slab has left its place, or if the adatom lies over 2 Å below where it would touch the slab from above (by covalent radii).", "energies_eV": {"barrier for hopping, in the easiest direction": {"r²SCAN+rVV10": 0.625, "rev-vdW-DF2": 0.582, "RPBE": 0.656}, "adsorption energy": {"r²SCAN+rVV10": -3.801, "rev-vdW-DF2": -3.756, "RPBE": -3.127}}, "agreement_between_methods": ["The barrier for hopping spans 0.074 eV among these 3 methods, or 12% of their mean size.", "The adsorption energy spans 0.674 eV among these 3 methods, or 19% of their mean size.", "They agree on the sign of each energy that more than one of them gives."], "rates_per_second": {"about": "At 25, 100, 250 and 400 °C, for crossing one copy of that saddle from the site that its barrier counts from, by transition-state theory with no tunnelling or recrossing. Every method takes r²SCAN+rVV10's prefactors, which treat the adatom alone, on a held slab, as a quantum harmonic oscillator. The prefactors haven't been checked against measurements, and an error of 0.1 eV in a barrier changes a rate 49-fold at 25 °C and 5.6-fold at 400 °C.", "hopping, in the easiest direction": {"prefactor": "1.6e12, 1.6e12, 1.6e12, 1.6e12 (from vibrations of 1.8, 1.8 and 3.0 THz at the site, and 1.8 and 3.4 THz across the saddle)", "r²SCAN+rVV10": "4.3e1, 5.7e3, 1.5e6, 3.3e7", "rev-vdW-DF2": "2.3e2, 2.2e4, 3.9e6, 6.9e7", "RPBE": "1.3e1, 2.2e3, 7.6e5, 1.9e7", "fastest_over_slowest": "18, 10, 5.2, 3.6"}}, "routes_in_r²SCAN+rVV10": {"barrier for hopping, in the easiest direction": "Routes of this height span the whole plane. On the corrected potential one of them has 2 moves, of 2.1 and 2.2 Å, and advances by (-1.9, -3.2) Å."}, "sites_and_saddles_in_r²SCAN+rVV10": {"lowest site": {"nearest_neighbours_A": "3 Si at 2.82, 3 Co at 2.98, 1 Si at 3.16", "height_over_the_clean_slab's_outermost_atom_A": 1.58, "most_displaced_atom_of_the_slab": "Si, by 0.15 Å", "adatom's_Bader_charge_e": 0.42, "adatom's_Hirshfeld_moment_muB": 0.0, "change_in_the_work_function_eV": -0.69, "atoms_around_the_adatom_A": "Bi 0.00 0.00 0.00; Si -2.00 1.16 -1.62; Si 0.00 -2.31 -1.62; Si 2.00 1.16 -1.62; Co 0.00 2.08 -2.14; Co -1.80 -1.04 -2.14; Co 1.80 -1.04 -2.14; Si 0.00 0.00 -3.16"}, "saddle of the hop": {"energy_over_the_lowest_site_eV": 0.625, "nearest_neighbours_A": "1 Co at 2.66, 1 Si at 2.72, 1 Si at 2.73", "height_over_the_clean_slab's_outermost_atom_A": 1.86, "most_displaced_atom_of_the_slab": "Si, by 0.08 Å", "adatom's_Bader_charge_e": 0.3, "adatom's_Hirshfeld_moment_muB": 0.0, "change_in_the_work_function_eV": -0.58, "adatom's_rough_share_of_the_motion_along_the_path": 0.91, "atoms_around_the_adatom_A": "Bi 0.00 0.00 0.00; Co -0.72 -0.41 -2.53; Si 1.19 -1.53 -1.91; Si -0.73 1.80 -1.91; Si -2.61 -1.50 -1.85; Si 1.16 0.67 -3.36; Co 3.05 -0.40 -2.55; Co 1.17 2.84 -2.55; Si 3.08 1.78 -1.93"}, "other site 1": {"energy_over_the_lowest_site_eV": 0.495, "nearest_neighbours_A": "1 Co at 2.64, 3 Si at 2.83", "height_over_the_clean_slab's_outermost_atom_A": 1.83, "most_displaced_atom_of_the_slab": "Co, by 0.13 Å", "adatom's_Bader_charge_e": 0.29, "adatom's_Hirshfeld_moment_muB": 0.0, "change_in_the_work_function_eV": -0.52, "atoms_around_the_adatom_A": "Bi 0.00 0.00 0.00; Co 0.00 0.00 -2.64; Si 0.00 2.16 -1.83; Si -1.87 -1.08 -1.83; Si 1.87 -1.08 -1.83; Si -1.88 1.08 -3.34; Si 1.88 1.08 -3.34; Si 0.00 -2.17 -3.34"}}, "clean_surface": {"work_function_eV": {"r²SCAN+rVV10": 5.36, "rev-vdW-DF2": 5.28, "RPBE": 5.04}}, "free_atom": {"moment_muB": {"r²SCAN+rVV10": 3.0, "rev-vdW-DF2": 3.0, "RPBE": 3.0}}, "run_times": ["r²SCAN+rVV10 relaxation of a clean slab (81 atoms): 831 s on 16 vCPUs (AMD EPYC).", "search for sites and paths on the learned potential PET-OMat-S v1.0.0 (82 atoms): 63 s on 8 vCPUs (Intel Xeon).", "r²SCAN+rVV10 single points that steer the search in the DFT code, 3 runs (82 atoms): 10 to 16 s each on one H100.", "search for sites and paths on the learned potential PET-OMat-S v1.0.0, corrected to the DFT points so far, 3 runs (82 atoms): 121 to 176 s each on 8 vCPUs (AMD EPYC, Intel Xeon).", "r²SCAN+rVV10 points that settle a minimum, and its search for lower states, in the DFT code, 2 runs (82 atoms): 47 to 126 s each on one H100.", "r²SCAN+rVV10 points that settle a saddle, and its search for lower states, in the DFT code (82 atoms): 55 s on one H100.", "r²SCAN+rVV10 single point of a clean slab, with the search for lower states, in the DFT code (81 atoms): 349 s on 16 vCPUs (AMD EPYC).", "r²SCAN+rVV10 states of a free atom in the DFT code (1 atoms): 66 s on 8 vCPUs (AMD EPYC).", "r²SCAN+rVV10 single points for the adatom's vibrations in the DFT code, 2 runs (82 atoms): 25 to 32 s each on one H100.", "rev-vdW-DF2 relaxation of a clean slab, 2 runs (81 atoms): 42 to 301 s each on 16 vCPUs (AMD EPYC).", "rev-vdW-DF2 single point of a clean slab, with the search for lower states, in the DFT code (81 atoms): 312 s on 16 vCPUs (AMD EPYC).", "rev-vdW-DF2 states of a free atom in the DFT code (1 atoms): 22 s on 8 vCPUs (AMD EPYC).", "rev-vdW-DF2 points that settle a minimum, and its search for lower states, in the DFT code (82 atoms): 41 s on one H100.", "rev-vdW-DF2 points that settle a saddle, and its search for lower states, in the DFT code (82 atoms): 35 s on one H100.", "RPBE relaxation of a clean slab, 2 runs (81 atoms): 31 to 265 s each on 16 vCPUs (AMD EPYC, Intel Xeon).", "RPBE single point of a clean slab, with the search for lower states, in the DFT code (81 atoms): 216 s on 16 vCPUs (AMD EPYC).", "RPBE states of a free atom in the DFT code (1 atoms): 14 s on 8 vCPUs (AMD EPYC).", "RPBE points that settle a minimum, and its search for lower states, in the DFT code (82 atoms): 28 s on one H100.", "RPBE points that settle a saddle, and its search for lower states, in the DFT code (82 atoms): 34 s on one H100."]}